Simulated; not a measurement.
{"material": "amorphous SiO₂/largely crystalline HfO₂ with an oxide layer of 50% In and 50% U", "family": "dipole layers between amorphous silica and largely crystalline hafnia", "design": {"dopant": "U", "codopant": "In", "share": 50}, "added_cations_1e14_per_cm2": {"In": 3.63, "U": 3.63}, "method": "Learned potentials made this structure. NEP89 quenched the two films, and PET-MAD relaxed them, and then, with every mass set to 25 u, melted the middle of the stack at 5000 K, held it at 3200 K for 4.5 ps, cooled it to 1400 K in 9 ps and then to 100 K, and relaxed it. r²SCAN at 500 eV (PAW, Γ point, dipole correction) then relaxed it for up to 12 steps, towards 0.12 eV/Å. Atoms tagged 0 stayed where the potentials put them, and those tagged 2 moved as one body. The undoped stacks' and crystalline oxides' values were calculated beforehand in the DFT code, with the same PAW files. A threshold shift is the vacuum step of a blank, which is the same stack with a layer of HfO₂, less this stack's.", "check_against_measurements": "This method missed its check: for six elements, differences between mean shifts were 0.32 V off, where 0.25 was allowed and predicting no change gives 0.44. That supports a large change's direction, and not its size. The other quantities are unchecked. No measured shift was compared for In. No measured shift was compared for U.", "limits": "There is no silicon channel, gate metal or fixed charge, and the layer was put at the interface by hand. The potentials have no explicit long-range electrostatics. PET-MAD's energies favour large dipoles more than r²SCAN's do, so it probably exaggerates differences between layers. The slab's free faces can set its gap. The melt's height is fixed by an assumed volume for each oxide, which the added thickness mostly repeats.", "note": "This is one small glass. Its step scatters from glass to glass by 0.6 to 1.2 V, depending on the layer, so only the mean of many is a prediction. A state's shares are as the DFT code divides it among the atoms, and another division would give other shares.", "zero_of_the_shifts": "The blank only adds HfO₂ to HfO₂, which should shift nothing, yet its vacuum step lies 0.26 ± 0.05 V from that of the stack with no layer, for an unknown cause. So the zero of these shifts is unsure by about that much, and those from the blank were mostly more negative than the measured ones. This layer's mean shift is negative from the blank and positive from the stack with no layer, so the calculation doesn't show which way it moves a threshold.", "threshold_shift_of_all_cells_V": {"mean": -0.14, "standard_error": 0.062, "cells": 125, "mean_from_the_stack_with_no_layer": 0.115}, "r2SCAN": {"vacuum_step_hafnia_less_silica_eV": -0.851, "slab_gap_eV": 1.323, "highest_filled_state_shares": {"O": 0.96, "Si": 0.0, "Hf": 0.04, "U": 0.0, "In": 0.0}, "lowest_empty_state_shares": {"O": 0.09, "Si": 0.0, "Hf": 0.0, "U": 0.91, "In": 0.0}, "threshold_shift_V": -0.789, "largest_force_left_eV_per_angstrom": 0.085, "dopants": {"In": {"effective_coordination_number": 4.38, "oxygen_bond_angstrom": 2.107, "share_of_its_oxygens_on_Si": 0.15, "share_of_its_oxygens_on_Hf": 0.69}, "U": {"effective_coordination_number": 3.99, "oxygen_bond_angstrom": 1.978, "share_of_its_oxygens_on_Si": 0.41, "share_of_its_oxygens_on_Hf": 0.12}}, "Si_O_Si_bridges": 43, "oxygens_on_one_Si": 10, "O_O_bonds": 0}, "HSE06_on_that_structure": {"vacuum_step_hafnia_less_silica_eV": -0.902, "slab_gap_eV": 2.781}, "structure_from_the_learned_potentials": {"cell_angstrom": [10.5, 10.5, 30.0], "elements": "O O Si O Si O Si O O O O Si O Si O O Si O O O O O O Si O O O O Si O O O Si Si Si O O Si O O Si O Si O O Si Si O O Si O Si Si O Si Si O O O O O O O O O O O Si O O Si Si O O Hf Hf O O O Hf Hf O O O O Hf Hf O Hf O Hf Hf O O O O O O O Hf Hf O O O O O O O O O Hf Hf O O O Hf Hf O O Hf O Hf O O O O Hf O Hf Hf O Hf Hf O O O O O Hf O Hf O O O O O U O O O O O In U O In U O O O In O U O O O O O O In", "tags": "00001100111011010101000000110000100001011011001110101111010001100100101011122122111212212221211121221111211112211212122221222111222112221212122111111111111111111111111111", "positions_angstrom": [[2.664, 7.051, 7.587], [5.564, 3.476, 8.059], [6.219, 0.589, 7.089], [2.446, 10.055, 8.999], [3.958, 6.01, 13.303], [8.112, 9.848, 10.362], [6.163, 3.412, 6.558], [1.375, 8.033, 5.554], [6.95, 8.941, 12.575], [6.603, 6.858, 10.169], [9.514, 8.295, 12.02], [8.824, 4.387, 7.376], [4.885, 6.814, 12.247], [4.628, 3.384, 12.044], [7.292, 1.156, 8.201], [0.37, 6.137, 12.115], [5.41, 6.345, 6.065], [3.931, 7.045, 9.937], [6.736, 7.254, 5.755], [0.282, 10.492, 10.177], [0.376, 8.959, 7.806], [8.032, 5.595, 8.056], [9.531, 3.603, 8.617], [0.558, 3.048, 8.639], [3.46, 4.846, 8.637], [6.916, 9.828, 6.354], [2.444, 6.531, 13.63], [6.321, 1.082, 10.839], [0.179, 8.973, 6.208], [4.008, 6.889, 5.371], [3.392, 2.081, 8.659], [5.607, 4.732, 5.741], [0.972, 5.826, 13.616], [7.649, 8.38, 6.546], [3.836, 6.4, 8.514], [9.908, 4.815, 6.236], [5.872, 1.86, 6.092], [10.441, 1.469, 10.679], [5.21, 6.528, 7.663], [0.961, 8.027, 10.211], [9.558, 1.406, 13.393], [7.77, 8.082, 8.157], [5.223, 7.481, 10.815], [9.233, 6.669, 10.017], [9.162, 8.438, 5.909], [3.307, 0.58, 8.036], [7.872, 6.801, 9.14], [10.466, 1.484, 14.73], [8.505, 2.609, 13.414], [0.934, 4.253, 6.13], [1.213, 4.134, 13.657], [4.21, 3.451, 8.923], [7.607, 0.839, 9.842], [3.836, 1.996, 12.439], [1.011, 9.35, 9.261], [8.339, 9.379, 11.936], [0.987, 2.714, 5.509], [4.694, 3.522, 10.455], [1.383, 4.032, 7.66], [1.86, 5.415, 5.497], [4.829, 0.07, 7.785], [0.92, 2.679, 10.153], [8.883, 1.758, 10.341], [2.594, 0.757, 6.581], [7.766, 3.491, 6.577], [6.034, 3.565, 12.782], [0.278, 0.039, 5.701], [2.464, 6.873, 5.967], [5.086, 9.089, 10.747], [0.528, 1.597, 7.89], [10.304, 7.255, 11.083], [1.073, 1.298, 6.36], [10.298, 5.516, 18.838], [10.092, 3.473, 20.795], [6.15, 3.492, 19.425], [2.421, 8.821, 24.209], [0.951, 8.824, 22.815], [7.823, 4.714, 15.237], [8.922, 8.832, 22.608], [2.423, 1.819, 24.208], [3.645, 5.538, 20.406], [10.022, 8.773, 19.109], [0.086, 6.143, 14.9], [1.275, 0.072, 24.629], [4.787, 7.216, 20.916], [2.422, 5.317, 24.206], [10.339, 3.57, 23.093], [10.058, 6.99, 21.005], [7.676, 5.322, 24.193], [3.72, 7.069, 24.578], [5.085, 7.071, 23.103], [8.836, 5.183, 20.445], [3.719, 0.07, 24.584], [4.473, 9.271, 18.78], [4.775, 1.862, 19.067], [10.07, 0.125, 20.965], [8.922, 1.821, 22.611], [7.533, 0.019, 20.777], [0.954, 5.319, 22.81], [5.083, 0.071, 23.105], [3.354, 1.945, 20.446], [2.781, 8.971, 16.191], [2.294, 0.127, 20.752], [7.643, 6.869, 20.459], [3.668, 8.825, 22.622], [7.118, 8.817, 18.967], [8.018, 6.806, 16.95], [8.048, 1.76, 16.105], [2.384, 2.437, 15.876], [6.197, 8.822, 22.809], [5.086, 3.57, 23.102], [0.881, 7.179, 19.452], [2.573, 6.186, 18.573], [6.2, 1.819, 22.816], [4.772, 5.93, 14.665], [10.341, 7.071, 23.091], [3.468, 8.884, 20.536], [8.972, 7.074, 24.561], [6.529, 0.069, 24.627], [7.674, 8.822, 24.194], [8.925, 5.323, 22.608], [6.033, 0.063, 19.337], [1.275, 3.571, 24.629], [8.971, 0.074, 24.571], [3.671, 1.818, 22.622], [2.425, 3.822, 20.232], [0.802, 0.012, 19.335], [4.804, 3.599, 20.988], [7.677, 1.82, 24.198], [10.337, 0.074, 23.096], [3.72, 3.566, 24.578], [8.657, 1.75, 20.495], [8.557, 8.735, 20.491], [6.2, 5.322, 22.808], [6.53, 3.574, 24.624], [1.278, 7.068, 24.624], [7.663, 4.86, 18.743], [8.97, 3.573, 24.564], [9.855, 1.712, 16.719], [3.671, 5.317, 22.622], [6.721, 6.761, 18.596], [0.953, 1.822, 22.813], [6.531, 7.073, 24.622], [2.012, 8.846, 18.918], [4.602, 0.622, 16.459], [3.633, 4.509, 12.688], [5.326, 10.439, 12.341], [5.463, 7.19, 17.066], [0.795, 0.188, 17.032], [2.024, 1.677, 18.795], [5.188, 5.317, 19.055], [2.254, 7.12, 20.898], [3.565, 7.66, 17.501], [2.82, 0.398, 16.618], [4.854, 0.034, 20.986], [6.517, 6.302, 15.514], [6.858, 2.842, 14.64], [2.481, 0.6, 14.222], [0.265, 1.651, 12.281], [10.418, 3.581, 17.005], [0.818, 3.548, 18.969], [7.544, 3.52, 20.879], [2.073, 2.362, 13.873], [6.158, 0.983, 13.866], [4.323, 9.422, 13.446], [8.882, 0.055, 12.929], [7.235, 1.764, 18.987], [5.445, 3.201, 15.746], [9.871, 1.533, 18.799], [9.461, 5.38, 16.481]]}, "structure_after_r2SCAN": {"cell_angstrom": [10.5, 10.5, 30.0], "elements": "O O Si O Si O Si O O O O Si O Si O O Si O O O O O O Si O O O O Si O O O Si Si Si O O Si O O Si O Si O O Si Si O O Si O Si Si O Si Si O O O O O O O O O O O Si O O Si Si O O Hf Hf O O O Hf Hf O O O O Hf Hf O Hf O Hf Hf O O O O O O O Hf Hf O O O O O O O O O Hf Hf O O O Hf Hf O O Hf O Hf O O O O Hf O Hf Hf O Hf Hf O O O O O Hf O Hf O O O O O U O O O O O In U O In U O O O In O U O O O O O O In", "tags": "00001100111011010101000000110000100001011011001110101111010001100100101011122122111212212221211121221111211112211212122221222111222112221212122111111111111111111111111111", "positions_angstrom": [[2.664, 7.051, 7.587], [5.564, 3.476, 8.059], [6.219, 0.589, 7.089], [2.446, 10.055, 8.999], [3.941, 6.114, 13.307], [8.107, 9.898, 10.409], [6.163, 3.412, 6.558], [1.375, 8.033, 5.554], [6.998, 9.069, 12.679], [6.596, 6.866, 10.161], [9.515, 8.339, 12.023], [8.824, 4.387, 7.376], [4.912, 6.829, 12.228], [4.655, 3.482, 12.041], [7.292, 1.156, 8.201], [0.342, 6.166, 12.068], [5.41, 6.345, 6.065], [3.932, 7.088, 9.921], [6.736, 7.254, 5.755], [0.296, 10.503, 10.182], [0.376, 8.959, 7.806], [8.032, 5.595, 8.056], [9.531, 3.603, 8.617], [0.558, 3.048, 8.639], [3.46, 4.846, 8.637], [6.916, 9.828, 6.354], [2.425, 6.65, 13.516], [6.342, 1.189, 10.809], [0.179, 8.973, 6.208], [4.008, 6.889, 5.371], [3.392, 2.081, 8.659], [5.607, 4.732, 5.741], [0.952, 5.955, 13.573], [7.649, 8.38, 6.546], [3.836, 6.4, 8.514], [9.908, 4.815, 6.236], [5.872, 1.86, 6.092], [10.48, 1.488, 10.676], [5.21, 6.528, 7.663], [0.958, 8.042, 10.202], [9.643, 1.518, 13.371], [7.77, 8.082, 8.157], [5.228, 7.51, 10.799], [9.218, 6.707, 10.01], [9.162, 8.438, 5.909], [3.307, 0.58, 8.036], [7.864, 6.801, 9.134], [10.561, 1.649, 14.694], [8.612, 2.741, 13.341], [0.934, 4.253, 6.13], [1.169, 4.273, 13.666], [4.21, 3.451, 8.923], [7.627, 0.879, 9.844], [3.876, 2.089, 12.439], [1.009, 9.361, 9.256], [8.381, 9.463, 11.989], [0.987, 2.714, 5.509], [4.656, 3.593, 10.456], [1.383, 4.032, 7.66], [1.86, 5.415, 5.497], [4.829, 0.07, 7.785], [0.957, 2.692, 10.136], [8.924, 1.778, 10.331], [2.594, 0.757, 6.581], [7.766, 3.491, 6.577], [6.088, 3.728, 12.692], [0.278, 0.039, 5.701], [2.464, 6.873, 5.967], [5.142, 9.118, 10.777], [0.528, 1.597, 7.89], [10.282, 7.3, 11.066], [1.073, 1.298, 6.36], [10.358, 5.907, 18.676], [10.158, 3.869, 20.63], [6.213, 3.902, 19.274], [2.497, 9.23, 24.067], [1.027, 9.233, 22.673], [7.809, 4.958, 15.154], [8.998, 9.241, 22.466], [2.499, 2.228, 24.066], [3.714, 5.937, 20.271], [10.08, 9.172, 18.986], [0.098, 6.369, 14.843], [1.351, 0.481, 24.487], [4.867, 7.642, 20.735], [2.498, 5.726, 24.064], [10.415, 3.979, 22.951], [10.133, 7.379, 20.856], [7.752, 5.731, 24.051], [3.796, 7.478, 24.436], [5.161, 7.48, 22.961], [8.896, 5.583, 20.308], [3.795, 0.479, 24.442], [4.484, 9.737, 18.576], [4.804, 2.265, 18.899], [10.116, 0.514, 20.855], [8.998, 2.23, 22.469], [7.589, 0.424, 20.621], [1.03, 5.728, 22.668], [5.159, 0.48, 22.963], [3.432, 2.351, 20.33], [2.858, 9.308, 16.076], [2.371, 0.519, 20.646], [7.718, 7.265, 20.291], [3.744, 9.234, 22.48], [7.168, 9.22, 18.82], [8.045, 7.161, 16.774], [8.124, 2.011, 16.039], [2.481, 2.762, 15.782], [6.273, 9.231, 22.667], [5.162, 3.979, 22.96], [0.94, 7.571, 19.313], [2.622, 6.541, 18.434], [6.276, 2.228, 22.674], [4.702, 6.161, 14.7], [10.417, 7.48, 22.949], [3.545, 9.282, 20.398], [9.048, 7.483, 24.419], [6.605, 0.478, 24.485], [7.75, 9.231, 24.052], [9.001, 5.732, 22.466], [6.099, 0.475, 19.171], [1.351, 3.98, 24.487], [9.047, 0.483, 24.429], [3.747, 2.227, 22.48], [2.499, 4.241, 20.122], [0.866, 0.393, 19.269], [4.881, 4.002, 20.837], [7.753, 2.229, 24.056], [10.413, 0.483, 22.954], [3.796, 3.976, 24.436], [8.703, 2.15, 20.37], [8.613, 9.143, 20.356], [6.276, 5.731, 22.666], [6.606, 3.984, 24.482], [1.354, 7.477, 24.482], [7.742, 5.252, 18.575], [9.046, 3.982, 24.422], [9.934, 2.002, 16.654], [3.747, 5.726, 22.48], [6.783, 7.169, 18.44], [1.029, 2.231, 22.671], [6.607, 7.482, 24.48], [2.076, 9.237, 18.807], [4.729, 0.916, 16.342], [3.648, 4.558, 12.776], [5.375, 10.534, 12.332], [5.546, 7.62, 16.896], [0.983, 0.552, 16.988], [2.051, 2.101, 18.741], [5.256, 5.731, 18.9], [2.328, 7.51, 20.75], [3.64, 7.97, 17.36], [2.982, 0.69, 16.67], [4.933, 0.437, 20.825], [6.528, 6.583, 15.377], [6.949, 3.029, 14.54], [2.588, 0.827, 14.291], [0.354, 1.706, 12.261], [10.447, 3.875, 16.899], [0.906, 3.966, 18.838], [7.605, 3.94, 20.73], [2.142, 2.558, 13.854], [6.23, 1.141, 13.796], [4.346, 9.528, 13.404], [8.981, 0.144, 12.946], [7.285, 2.183, 18.849], [5.482, 3.456, 15.532], [9.897, 1.83, 18.688], [9.44, 5.666, 16.429]]}, "run_times": ["melt and quench of 2 cells with the learned potential PET-MAD, 64 runs (170 atoms): 2,720 to 5,560 s each on 4 vCPUs (AMD EPYC, Intel Xeon).", "r²SCAN relaxation, 128 runs (170 atoms): 458 to 3,159 s each on 16 vCPUs (AMD EPYC, Intel Xeon).", "HSE06 single point, 4 runs (170 atoms): 828 to 1,350 s each on 16 vCPUs (AMD EPYC, Intel Xeon)."]}